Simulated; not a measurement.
{"material": "amorphous Si₈₃Ca₁₇ oxide", "family": "silicate glasses and oxynitrides", "design": {"base": "Si", "second": "Ca", "second_percent": 17, "third": null, "third_percent": 0, "fourth": null, "fourth_percent": 0, "nitrogen": 0}, "nominal_atomic_percent": {"Ca": 6.01, "O": 64.66, "Si": 29.33}, "method": "One cell of this glass, which learned potentials quenched from the melt and DFT then relaxed. One cell's values scatter about the glass's. Springs kept the hot anions from pairing. So fast a quench leaves more disorder than a real glass has, and the composition may really crystallise or unmix. VASP then calculated the cells in r²SCAN+rVV10 at one k-point, without spin. A cell counts as relaxed if no force is over 0.15 eV/Å. A learned potential proposes how the ions follow a strain or a field, and directions in which it slides are pinned. That can leave one cell's modulus a fifth too high. The moduli are Voigt's averages, an upper bound. Neighbours are counted within 1.32 times the cation's usual distance to its three nearest anions, and their means are over the cations. The mean bond length averages each kind of bond's median. The formation energy is from the elements' crystals and molecules, whose runs had their own cutoff and k-meshes, with no correction. The electrons' responses are plain r²SCAN's. The spectrum is of independent electrons on a finer mesh, with the empty bands raised by HSE06's shift. Tauc's line is fitted where α is 30,000 to 200,000 per cm, and no gap is given where it ends well below the cells' lowest transitions. The index is at 633 nm, from ε∞ in a finite field, with that spectrum's dispersion.", "check_against_measurements": {"summary": "Against measurements on dense films and bulk glasses of oxides and oxynitrides, this method's mean error, and its root-mean-square error in a change, were: density 1% low and 5% (45 cases); Young's modulus 18% low and 21% (29 cases); index 1% high and 3% (34 cases); dielectric constant κ 3% low and 37% (76 cases); Tauc gap 13% low and 23% (31 cases, and 1 with no value). Over amorphous materials of all sorts, they were 1% high and 2% for 50 bond lengths, and 1% high and 13% for 53 coordination numbers. No formation energy or thermal conductivity was compared.", "properties": {"density": {"bar": "met", "least_change_taken_as_resolved": "12%"}, "Young's modulus": {"bar": "missed, with an error in a change of 21% (23% among films), against a bar of 11% and 64% for predicting no change", "least_change_taken_as_resolved": "26%"}, "refractive index": {"bar": "missed, with an error in a change of 4.1% among films, against a bar of 3.5% and 19% for predicting no change", "least_change_taken_as_resolved": "7%"}, "dielectric constant κ": {"bar": "missed, with an error in a change of 37% (45% among films), against a bar of 15% and 90% for predicting no change", "least_change_taken_as_resolved": "57%"}, "Tauc gap": {"bar": "missed, with an error in a change of 23%, against a bar of 9% and 39% for predicting no change", "least_change_taken_as_resolved": "26%"}, "mean bond length": {"bar": "missed, with an error in a change of 2.7% among films, against a bar of 2% and 22% for predicting no change", "least_change_taken_as_resolved": "4%"}, "mean coordination number": {"bar": "missed, with an error in a change of 13% (15% among films), against a bar of 10% and 69% for predicting no change", "least_change_taken_as_resolved": "17%"}}}, "atoms_in_the_cell": {"Ca": 6, "O": 64, "Si": 29}, "density_g_per_cm3": 2.422, "youngs_modulus_gpa": 61.388, "mean_coordination": 4.343, "mean_bond_length_angstrom": 1.821, "formation_energy_ev_per_atom": -3.024, "bulk_modulus_gpa": 46.127, "shear_modulus_gpa": 24.013, "failures": [], "structure_from_the_learned_potential": {"cubic_cell_side_angstrom": 11.292, "positions_angstrom": {"Ca": [[9.71, 1.157, 1.142], [7.4, 8.388, 8.948], [4.166, 11.129, 8.234], [10.073, 8.772, 11.219], [9.463, 9.202, 5.507], [6.326, 1.959, 6.097]], "O": [[1.886, 10.975, 7.848], [10.427, 10.896, 7.316], [4.823, 10.332, 2.255], [7.547, 9.368, 6.691], [1.637, 3.113, 1.361], [6.073, 8.536, 0.779], [10.19, 7.208, 1.96], [6.001, 2.723, 10.405], [6.467, 5.679, 6.208], [0.683, 9.599, 5.786], [9.285, 10.621, 3.79], [5.504, 8.82, 4.98], [5.146, 8.941, 7.564], [6.527, 3.299, 4.339], [1.983, 2.488, 4.0], [1.568, 7.34, 1.711], [10.9, 4.515, 8.136], [8.546, 0.882, 5.863], [2.886, 8.589, 4.742], [10.835, 4.343, 5.516], [0.379, 1.004, 2.539], [8.722, 10.094, 9.949], [4.381, 6.391, 4.717], [4.137, 1.312, 3.329], [7.585, 0.861, 11.157], [8.389, 0.979, 8.488], [1.35, 4.048, 10.116], [10.624, 2.793, 0.109], [7.575, 6.843, 2.21], [6.519, 3.882, 8.084], [2.907, 8.379, 8.614], [6.784, 2.528, 1.686], [6.011, 5.993, 0.286], [2.524, 0.097, 1.55], [3.316, 6.371, 11.215], [5.129, 7.312, 9.535], [3.458, 1.869, 6.029], [10.986, 3.319, 3.123], [4.32, 4.17, 6.185], [1.439, 6.232, 8.54], [7.842, 6.307, 8.369], [5.481, 11.16, 6.374], [6.204, 10.895, 9.29], [4.862, 1.08, 0.714], [1.218, 7.936, 10.544], [1.105, 9.776, 3.137], [3.421, 8.872, 0.536], [11.249, 10.48, 0.821], [8.764, 1.952, 3.289], [8.598, 4.205, 6.792], [9.047, 7.516, 4.388], [6.849, 0.761, 3.909], [4.354, 2.527, 8.289], [2.089, 3.789, 7.601], [9.23, 5.14, 3.375], [0.482, 5.751, 3.484], [0.242, 5.269, 0.815], [4.43, 7.84, 2.705], [8.201, 7.544, 10.991], [4.131, 6.466, 7.26], [10.337, 2.233, 7.115], [4.556, 4.749, 9.693], [2.475, 11.208, 4.77], [0.341, 8.757, 8.222]], "Si": [[8.952, 6.733, 3.052], [1.131, 4.632, 8.637], [7.106, 2.33, 3.267], [4.775, 6.084, 10.569], [0.633, 10.178, 7.363], [0.999, 10.892, 1.943], [5.398, 3.491, 9.163], [8.476, 0.582, 4.213], [7.426, 5.145, 7.427], [6.294, 1.758, 0.358], [0.995, 2.502, 2.722], [4.059, 0.422, 1.959], [4.318, 7.733, 8.193], [4.882, 5.673, 6.046], [3.036, 1.39, 4.53], [4.721, 8.904, 1.542], [6.033, 9.655, 6.298], [2.398, 7.628, 0.373], [1.792, 9.762, 4.597], [10.652, 4.646, 3.949], [7.695, 0.002, 9.678], [4.321, 7.951, 4.305], [9.44, 0.902, 7.258], [0.565, 3.76, 0.244], [1.43, 7.789, 8.924], [10.152, 3.831, 6.885], [0.306, 6.367, 1.993], [3.437, 3.144, 7.04], [7.056, 7.204, 0.728]]}}, "structure_relaxed_by_dft": {"cubic_cell_side_angstrom": 11.254, "positions_angstrom": {"Ca": [[9.679, 1.116, 1.141], [7.379, 8.369, 8.906], [4.135, 11.117, 8.171], [10.021, 8.744, 11.206], [9.438, 9.191, 5.479], [6.285, 1.955, 6.06]], "O": [[1.88, 10.926, 7.788], [10.381, 10.839, 7.265], [4.808, 10.305, 2.262], [7.53, 9.356, 6.648], [1.638, 3.123, 1.418], [6.065, 8.526, 0.749], [10.138, 7.203, 1.978], [6.012, 2.742, 10.369], [6.463, 5.64, 6.142], [0.674, 9.541, 5.741], [9.248, 10.58, 3.731], [5.479, 8.748, 4.955], [5.148, 8.918, 7.537], [6.531, 3.327, 4.342], [1.964, 2.447, 4.047], [1.553, 7.344, 1.717], [10.843, 4.451, 8.176], [8.508, 0.861, 5.828], [2.866, 8.5, 4.708], [10.818, 4.406, 5.553], [0.365, 0.999, 2.558], [8.686, 10.064, 9.917], [4.365, 6.311, 4.648], [4.136, 1.328, 3.337], [7.576, 0.87, 11.127], [8.383, 0.998, 8.458], [1.37, 4.025, 10.126], [10.601, 2.766, 0.154], [7.528, 6.838, 2.215], [6.48, 3.89, 8.045], [2.888, 8.333, 8.551], [6.777, 2.569, 1.678], [5.975, 5.964, 0.295], [2.52, 0.126, 1.544], [3.286, 6.357, 11.184], [5.109, 7.283, 9.497], [3.437, 1.82, 6.052], [10.953, 3.317, 3.191], [4.306, 4.121, 6.161], [1.415, 6.193, 8.525], [7.825, 6.307, 8.299], [5.447, 11.122, 6.305], [6.176, 10.919, 9.237], [4.864, 1.098, 0.724], [1.207, 7.928, 10.506], [1.105, 9.732, 3.103], [3.406, 8.871, 0.523], [11.215, 10.462, 0.799], [8.757, 1.963, 3.272], [8.569, 4.151, 6.777], [8.985, 7.494, 4.408], [6.821, 0.794, 3.874], [4.339, 2.505, 8.275], [2.069, 3.763, 7.593], [9.197, 5.132, 3.383], [0.485, 5.765, 3.502], [0.227, 5.26, 0.837], [4.426, 7.796, 2.66], [8.181, 7.49, 10.941], [4.144, 6.441, 7.197], [10.337, 2.206, 7.034], [4.509, 4.731, 9.654], [2.51, 11.12, 4.748], [0.32, 8.71, 8.17]], "Si": [[8.897, 6.721, 3.064], [1.12, 4.596, 8.648], [7.107, 2.37, 3.255], [4.742, 6.061, 10.536], [0.624, 10.126, 7.315], [0.999, 10.867, 1.93], [5.375, 3.486, 9.131], [8.446, 0.583, 4.176], [7.41, 5.126, 7.376], [6.292, 1.78, 0.36], [0.983, 2.493, 2.763], [4.055, 0.439, 1.965], [4.311, 7.704, 8.144], [4.878, 5.622, 5.988], [3.037, 1.356, 4.541], [4.714, 8.888, 1.523], [6.009, 9.617, 6.249], [2.382, 7.624, 0.377], [1.795, 9.692, 4.561], [10.622, 4.663, 3.98], [7.674, 0.024, 9.64], [4.307, 7.878, 4.261], [9.413, 0.895, 7.211], [0.572, 3.747, 0.286], [1.413, 7.755, 8.886], [10.129, 3.81, 6.883], [0.296, 6.366, 2.006], [3.413, 3.117, 7.03], [7.029, 7.175, 0.72]]}}, "run_times": ["melt and quench on the learned potential PET-MAD-S 1.6 (with VASP's single points, to correct its pressure), 6 runs (99 atoms): 3,987 to 6,959 s each on 4 vCPUs (AMD EPYC, Intel Xeon).", "r²SCAN+rVV10 relaxation in VASP, 6 runs (99 atoms): 651 to 2,117 s each on 16 vCPUs (AMD EPYC).", "r²SCAN response to a field in VASP, 4 runs (99 atoms): 923 to 2,072 s each on 16 vCPUs (AMD EPYC, Intel Xeon).", "r²SCAN+rVV10 force constants in VASP, 4 runs (99 atoms): 530 to 941 s each on 16 vCPUs (AMD EPYC).", "r²SCAN+rVV10 elastic constants in VASP, 6 runs (99 atoms): 702 to 1,274 s each on 16 vCPUs (AMD EPYC, Intel Xeon).", "HSE06 levels in VASP, 4 runs (99 atoms): 124 to 214 s each on 16 vCPUs (AMD EPYC).", "r²SCAN optical spectrum in VASP, 4 runs (99 atoms): 613 to 824 s each on 16 vCPUs (AMD EPYC).", "r²SCAN response to a field in VASP (again, by damped steps, as the Born charges had missed their sum rule) (99 atoms): 1,522 s on 16 vCPUs (AMD EPYC)."]}